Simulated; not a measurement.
{"formula": "CsTa3O6(SeO3)2", "space_group": "P-3m1", "property": "the gap in a hybrid made for molecules, with unscreened exchange at long range", "method": {"name": "a long-range corrected hybrid, starting from the crystal as relaxed in r²SCAN", "program": "dft", "settings": {"hybrid": "LC-wPBE"}, "run_in": "LC-ωPBE", "as_run": ["The DFT code calculated the crystal as relaxed in r²SCAN, with no atom moved, in LC-ωPBE, which has no exact exchange at short range and 100% at long range, on PBE."], "in_general": "CAM-B3LYP (Yanai et al., 2004) and LC-ωPBE (Vydrov and Scuseria, 2006) lack a crystal's screening. Spin–orbit coupling and zero-point motion are left out. Allowing for those, in our tests CAM-B3LYP's gaps were 1 to 3 eV too wide in semiconductors and main-group oxides, and LC-ωPBE's 4 to 5, reaching 5 and 7 with partly filled d shells. CAM-B3LYP was within about 1 eV in alkali halides and alkaline-earth fluorides. The DFT code gives the levels and the moments. Our own scripts find the band edges, taking levels between the k-mesh's points from a like hybrid of shorter range."}, "notes": ["The DFT code calculated the crystal as relaxed in r²SCAN, with no atom moved, in LC-ωPBE, which has no exact exchange at short range and 100% at long range, on PBE."], "structure": {"cell": {"a": 5.549, "c": 10.662}, "sites": [["Cs", "1a", 0, 0, 0], ["Ta", "1b", 0, 0, 0.5], ["Ta", "2d", "1/3", "2/3", 0.3016], ["Se", "2d", "1/3", "2/3", 0.7501], ["O", "6i", 0.1658, 0.8342, 0.3918], ["O", "6i", 0.4925, 0.5075, 0.8233]], "relaxed_in": "r²SCAN", "starting_structure": "a measured one from the Crystallography Open Database"}, "values": {"band_gap_by_LC-ωPBE_in_eV": 9.66}, "notes_on_the_results": {"notes": ["Band gap (LC-ωPBE): 9.66 eV, direct, at Γ. r²SCAN's own gap is 3.16 eV, and direct."]}, "run_times": {"this_calculation": ["LC-ωPBE single point (18 atoms, 36 k-points): 51 s on 16 vCPUs (AMD EPYC).", "The DFT code, double-range-separated hybrid single point with band energies (18 atoms, 36 k-points, bands at 4 k-points): 67 s on 16 vCPUs (AMD EPYC).", "Together these used 31 vCPU-minutes."]}}